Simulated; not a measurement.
{"formula": "Ag2FeInO4", "space_group": "P-3m1", "property": "orbital make-up of the electronic states", "method": {"name": "r²SCAN+U (U = 2.5 eV on Fe), with Löwdin's projections of the states", "program": "our DFT code", "known_error": "In our tests on eleven compounds of Cr to Ni, VASP's U, which acts on other orbitals than our DFT code's, gave the d states 1 to 9 points more of the valence edge, in one made the lowest empty state another band's, and moved the d states' centre up by up to 0.4 eV and the anion's p down by up to 0.6 in the five where those were compared, while another choice of orbitals often changes a share by 10 to 60% of itself."}, "notes": ["Our DFT code projects the states on free atoms' orbitals, made orthogonal by Löwdin's method, and our own script averages over energy, so counts and shares are approximate.", "A shell's centre is the mean energy of the middle 80% of its filled states, over all its element's atoms, and its marks are the means around their 10% and 90% points. Its count includes its share of the bonds, so a formally empty shell has one too.", "What a shell has below the lowest energy that is counted, as in the 2s bands of N, O and F, is left out, so its count can be short.", "Energies are from the valence-band top, and states are counted down to −12 eV, or −17 for In 5s. A shell may have gaps between its marks, so its centre is a mean and needn't be a level. Weight in a distant band can pull a mark far out, and the centre too.", "The U lowers the filled states of the shell that it acts on and raises the empty ones, so these figures depend on its size.", "The shares of the highest filled and the lowest empty state are means over any states that are degenerate with them. Those within 0.3 eV can differ, since a flatter band nearby can outweigh that state.", "These states are calculated without spin–orbit coupling, which would split In 5p.", "The remaining notes are on the crystal's structure and ground state.", "In our tests on oxides, the gap in r²SCAN with a U missed measured ones by 0.5 eV on average, and was about as often too wide as too narrow.", "r²SCAN+U can choose the wrong magnetic order, or give one to a crystal that really has none."], "caution": "Some of these results are doubtful; see the notes after them.", "values": {"filled_shells": {"Ag 4d": {"electrons_per_atom": 9.7, "centre_eV": -3.03, "lower_mark_eV": -4.5, "upper_mark_eV": -1.4}, "Fe 3d": {"electrons_per_atom": 5.6, "centre_eV": -6.4, "lower_mark_eV": -7.5, "upper_mark_eV": -2.6}, "In 5s": {"electrons_per_atom": 0.5, "centre_eV": -5.73, "lower_mark_eV": -6.3, "upper_mark_eV": -3.2}, "In 5p": {"electrons_per_atom": 0.7, "centre_eV": -4.09, "lower_mark_eV": -5.9, "upper_mark_eV": -2.0}, "O 2p": {"electrons_per_atom": 5.1, "centre_eV": -3.34, "lower_mark_eV": -5.9, "upper_mark_eV": -1.1}}, "shares_within_0.3_eV_of_the_valence_band_top_percent": {"Ag 4d": 43, "O 2p": 42, "Fe 3d": 4, "the rest": 11}, "shares_within_0.3_eV_of_the_conduction_band_bottom_percent": {"In 5s": 18, "Ag 4d": 15, "Fe 3d": 10, "O 2p": 9, "In 5p": 2, "the rest": 46}, "shares_of_the_highest_filled_state_percent": {"O 2p": 45, "Ag 4d": 42, "Fe 3d": 3, "the rest": 10}, "shares_of_the_lowest_empty_state_percent": {"In 5s": 21, "Ag 4d": 17, "Fe 3d": 8, "O 2p": 5, "the rest": 50}}, "structure": {"cell": {"a": 3.168, "c": 12.535}, "sites": [["Ag", "2d", "1/3", "2/3", 0.2431], ["Fe", "1a", 0, 0, 0], ["In", "1b", 0, 0, 0.5], ["O", "2d", "1/3", "2/3", 0.0772], ["O", "2d", "1/3", "2/3", 0.4097]], "relaxed_in": "r²SCAN+U (U = 2.5 eV on Fe)", "starting_structure": "a calculated one from the Open Quantum Materials Database"}, "ground_state": {"method": "r²SCAN+U", "program": "our DFT code", "energy_above_hull_meV_per_atom": 28, "magnetic_order": "antiferromagnetic"}, "notes_on_the_results": {"notes": ["The rest of the states lies in shells that aren't named, such as most elements' outer s, or in no orbital, as between the atoms. At the conduction-band bottom it is so large that the named shells are a poor description. Most metals' empty p shells aren't projected on, so their neighbours' counts and shares take in part of that weight.", "The remaining notes are on the crystal's structure and ground state.", "In its magnetic order, a distortion shifts atoms by up to 0.01 Å, which is averaged out in the structure that is given."]}, "run_times": {"this_property": ["Our DFT code, r²SCAN+U single point with density of states (32 atoms, 80 k-points, 810-point k-mesh for the density of states, spin-polarised): 3.1 min on 16 vCPUs (AMD EPYC)."]}}